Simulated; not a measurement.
{"formula": "BiFeSe", "space_group": "Pbca", "property": "band gap", "method": {"name": "HSE06, without phonons or spin–orbit coupling", "program": "dft", "known_error": "In our tests HSE06 left no gap in two magnets that are measured to have one of about 1 eV or more."}, "notes": ["The calculation keeps the crystal's symmetry, so it could miss a gap that needs orbitals or charges to order, or atoms to pair.", "The remaining notes are on the crystal's structure and ground state.", "r²SCAN can give a metal moments that are too large, or that the real one lacks, and can choose the wrong order."], "values": {"band_gap_eV": 0.0}, "structure": {"cell": {"a": 6.531, "b": 6.537, "c": 12.654}, "sites": [["Fe", "8c", -0.0195, 0.1865, 0.1498], ["Bi", "8c", 0.1406, 0.6833, 0.5654], ["Se", "8c", 0.1248, 0.0547, 0.3188]], "relaxed_in": "r²SCAN", "starting_structure": "a guess, made by putting other elements into a known structure and scaling its cell"}, "ground_state": {"method": "r²SCAN", "program": "dft", "energy_above_hull_meV_per_atom": 240, "band_gap_eV": 0.0, "band_gap_with_spin_orbit_eV": 0.0, "magnetic_order": "antiferromagnetic"}, "notes_on_the_results": {"notes": ["The remaining notes are on the crystal's structure and ground state.", "Another structure of this formula, one built by analogy with a form of FeSbSe, in space group P2_1/c, lies 26 meV per atom below the crystal."]}, "run_times": {"this_property": ["HSE06 single point with band energies, 2 runs (24 atoms, 32 k-points, bands at 10 k-points, spin-polarised): 6.4 to 7.5 min each on 32 vCPUs (Intel Xeon).", "PBEsol+U single point, 2 runs (24 atoms, 8 k-points, spin-polarised): 44 to 61 s each on 4 vCPUs (Intel Xeon).", "PBEsol+U search for the lowest filling of the orbitals (24 atoms, 8 k-points, spin-polarised, light settings): 4.5 min on 16 vCPUs (Intel Xeon).", "Together these used 8.7 vCPU-hours."]}}